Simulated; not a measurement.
{"formula": "ZnS", "space_group": "R3m", "property": "vacancy", "of": {"defect": "Zn vacancy", "site": ["Zn", "3a", 0, 0, 0.8149], "charge": 0}, "method": {"name": "r²SCAN supercell, relaxed in a fixed cell", "program": "dft", "known_error": "In 25 pure metals the vacancy's energy was 0.3 eV from the measured one on average and up to 1.1 eV off, and five vacancies other than O's in compounds with a gap were 0.2 to 1.1 eV too low; no alloy or metallic compound was checked, and of magnetic compounds only two oxides, whose O vacancies were 0.3 and 0.9 eV too high."}, "notes": ["It is in a supercell of 252 atoms that repeats every 10.1 Å.", "In the compound the chemical potential of Zn is at most its element's, and wherever it is lower, the vacancy costs less by as much.", "Only the neutral defect was calculated, though in a crystal with a gap a charged one may cost less.", "An element's sites are numbered in the order in which the structure lists them.", "The remaining notes are on the crystal's structure and ground state.", "The gap in r²SCAN is typically 20 to 30% too narrow, by our tests."], "caution": "Some of these results are doubtful; see the notes after them.", "values": {"formation_energy_with_its_atom_put_in_its_element_eV": 4.66, "the_same_with_no_atom_moved_eV": 4.8, "element_as": "hcp Zn (space group P6_3/mmc)", "change_of_net_moment_muB": null}, "structure": {"cell": {"a": 3.81, "c": 168.143}, "sites": [["Zn", "3a", 0, 0, 0], ["Zn", "3a", 0, 0, 0.0371], ["Zn", "3a", 0, 0, 0.0741], ["Zn", "3a", 0, 0, 0.1296], ["Zn", "3a", 0, 0, 0.1667], ["Zn", "3a", 0, 0, 0.2222], ["Zn", "3a", 0, 0, 0.2778], ["Zn", "3a", 0, 0, 0.3148], ["Zn", "3a", 0, 0, 0.3889], ["Zn", "3a", 0, 0, 0.4445], ["Zn", "3a", 0, 0, 0.5186], ["Zn", "3a", 0, 0, 0.5741], ["Zn", "3a", 0, 0, 0.6296], ["Zn", "3a", 0, 0, 0.6852], ["Zn", "3a", 0, 0, 0.7593], ["Zn", "3a", 0, 0, 0.8149], ["Zn", "3a", 0, 0, 0.8704], ["Zn", "3a", 0, 0, 0.9259], ["S", "3a", 0, 0, 0.0232], ["S", "3a", 0, 0, 0.0603], ["S", "3a", 0, 0, 0.1158], ["S", "3a", 0, 0, 0.1528], ["S", "3a", 0, 0, 0.2084], ["S", "3a", 0, 0, 0.2639], ["S", "3a", 0, 0, 0.301], ["S", "3a", 0, 0, 0.375], ["S", "3a", 0, 0, 0.4306], ["S", "3a", 0, 0, 0.5047], ["S", "3a", 0, 0, 0.5602], ["S", "3a", 0, 0, 0.6157], ["S", "3a", 0, 0, 0.6713], ["S", "3a", 0, 0, 0.7454], ["S", "3a", 0, 0, 0.8009], ["S", "3a", 0, 0, 0.8565], ["S", "3a", 0, 0, 0.912], ["S", "3a", 0, 0, 0.9861]], "relaxed_in": "r²SCAN", "starting_structure": "a calculated one from the Materials Project"}, "ground_state": {"method": "r²SCAN", "program": "dft", "energy_above_hull_meV_per_atom": 0, "magnetic_order": "none"}, "notes_on_the_results": {"notes": ["Of the sites that DFT relaxed, the cheapest is Zn16.", "Relaxing moves the nearest atoms: 4 S by 0.06 Å inwards on average.", "It has a moment of 1.50 μB. This cell's electrons don't divide between the spins in whole numbers, as a lone defect's would, so its moment is unsure. The crystal's gap in r²SCAN is 2.72 eV, and the vacancy leaves 2.0 empty states about 0.1 eV above the valence band.", "A learned potential (PET-OMat) gave DFT its first guesses, and found no other low minimum by pushing the atoms around this vacancy. Six further starting structures for DFT, on three of the sites, had a new bond between two of the vacancy's anions. Those gave no clearly lower form. Also relaxed: Zn13, at the same energy (its largest move is Zn's 0.08 Å); Zn6 from its first guess, at the same energy (its largest move is Zn's 0.09 Å); Zn12 from its first guess, at the same energy (its largest move is Zn's 0.09 Å); Zn17 from its first guess, at the same energy; Zn4, at the same energy; Zn7, at the same energy; Zn18, 0.01 eV higher; Zn9, 0.01 eV higher; Zn14, 0.01 eV higher; Zn11, 0.01 eV higher; Zn10, 0.01 eV higher; Zn15, 0.01 eV higher; and 11 more."]}, "run_times": {"this_property": ["Choice of a supercell: 1 s on 16 vCPUs (AMD EPYC).", "The learned potential PET-OMat, relaxations of a supercell with a vacancy (251 atoms, 18 defect positions): 7.2 min on 16 vCPUs (AMD EPYC).", "r²SCAN relaxation in a fixed cell, 43 runs (4 k-points): from 2.6 min (251 atoms, 4 steps) to 19 min (251 atoms, spin-polarised, 3 steps) on 16 vCPUs, summing to 6.9 h.", "r²SCAN single point, 68 runs: from 26 s (36 atoms, 28 k-points) to 16 min (251 atoms, 4 k-points, spin-polarised) on 16 vCPUs, summing to 11 h.", "r²SCAN single point, 18 runs (251 atoms, 9 k-points, spin-polarised): 7.9 to 30 min each on 32 vCPUs, summing to 5.3 h.", "Together these used 451 vCPU-hours.", "Its runs, timed or not, include those on the perfect crystal, but not any shared ones behind its element's energy."]}}